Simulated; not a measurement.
{"formula": "CaNiSn", "space_group": "P4/nmm", "property": "relaxed structure and formation energy", "method": {"name": "r²SCAN", "program": "dft", "known_error": "On alloys and other crystals with few anions or none in our tests, it missed measured formation enthalpies by 0.05 eV per atom and volumes by 1.5% on average. Its competing phases and elements may have used any of our builds. Put on one zero, their energies agreed within 0.13 meV per atom in nine of ten, but about one magnetic run in fifty ended in another state."}, "notes": ["A learned potential took the relaxation's first steps, and DFT finished it. No distortion of lower symmetry was looked for, except any that an order of spins or orbitals brings, so the crystal may be unstable against one.", "The values with spin–orbit coupling rest on a further run, with no atom moved. All the others leave it out.", "The hull is built from a list of measured and predicted phases of these elements, in the same method. Most of those were relaxed by a learned potential and then loosely by DFT, which in a few left the potential's cell as it was.", "In our tests the cohesive energies of 22 transition metals missed by 0.4 eV per atom on average, and a compound carries its elements' errors in proportion.", "The states at the Fermi level are averaged over about 0.1 eV.", "The formation energy is relative to fcc Ca, ferromagnetic fcc Ni and grey Sn.", "r²SCAN puts grey tin, the reference for Sn, about 0.1 eV per atom too far below white tin, the metal (against the real difference in Mehl et al., arXiv:2010.07168). So a metal's formation energy can be about 0.1 eV too high for each Sn atom, as our fit to measured intermetallics also finds, with a wide scatter. That changes its energy above the hull only where elemental Sn is a competing phase."], "values": {"formation_energy_eV_per_atom": -0.488, "energy_above_hull_meV_per_atom": 14, "cohesive_energy_eV_per_atom": 3.82, "band_gap_eV": 0.0, "states_at_fermi_level_per_eV_per_atom": 0.72, "unenhanced_sommerfeld_coefficient_mJ_per_K2_per_mol_of_atoms": 1.69, "density_g_per_cm3": 5.37, "volume_Å3_per_atom": 22.41, "magnetic_order": "none", "formation_energy_with_spin_orbit_eV_per_atom": -0.489, "band_gap_with_spin_orbit_eV": 0.0, "states_at_fermi_level_with_spin_orbit_per_eV_per_atom": 0.72, "dimensions_of_bonding": 3, "is_polar": false, "nearest_neighbours_Å": {"Ni–Sn": 2.58, "Ca–Ni": 3.06}, "neighbours": {"Ca": "4 Ni at 3.06 Å and 6 Sn (4 at 3.25, 1 at 3.39 and 1 at 3.41 Å)", "Ni": "4 Sn at 2.58 Å and 4 Ca at 3.06 Å", "Sn": "4 Ni at 2.58 Å and 6 Ca (4 at 3.25, 1 at 3.39 and 1 at 3.41 Å)"}, "shortest_distances_of_other_pairs_Å": {"Ni–Ni": 3.14}, "lowest_mixture_of_other_formulas": [{"formula": "Ca2NiSn2", "space_group": "C2/m", "share_of_atoms": 0.833, "formation_energy_eV_per_atom": -0.602, "structure_is_from": "OQMD"}, {"formula": "Ni", "share_of_atoms": 0.167}], "energy_above_that_mixture_meV_per_atom": 14}, "structure": {"origin_choice": 2, "cell": {"a": 4.447, "c": 6.797}, "sites": [["Ca", "2c", 0.25, 0.25, 0.3102], ["Ni", "2a", 0.75, 0.25, 0], ["Sn", "2c", 0.25, 0.25, 0.8084]], "relaxed_in": "r²SCAN", "before_relaxation": {"source": "a calculated one from the Alexandria database", "space_group": "P4/nmm", "origin_choice": 2, "cell": {"a": 4.476, "c": 6.842}, "sites": [["Ca", "2c", 0.25, 0.25, 0.3108], ["Ni", "2a", 0.75, 0.25, 0], ["Sn", "2c", 0.25, 0.25, 0.8053]]}}, "notes_on_the_results": {"notes": ["Another structure of this formula, one built by analogy with a form of CaPdSn, in space group Pnma, lies 9 meV per atom below the crystal. That structure has a formation energy of −0.498 eV per atom and 20.8 Å³ per atom, and is listed with 12 atoms in its primitive cell. On its own mesh of k-points, that structure's gap is zero in r²SCAN.", "The relaxed crystal is itself among the listed phases, one built by analogy with a form of CaNiGe.", "No lower state came from starting with parallel or opposed spins. The first, coarse run had moments, which died in the relaxation."]}, "run_times": {"relaxation_and_ground_state": ["The learned potential PET-OMat, first guess at the structure, which DFT may not use (6 atoms): 16 s on 4 vCPUs (Intel Xeon).", "r²SCAN single point, 10 runs: from 8 s (6 atoms, 256 k-points, light settings) to 43 s (12 atoms, 128 k-points, spin-polarised, light settings) on 4 vCPUs (Intel Xeon), summing to 3.4 min.", "r²SCAN single point (12 atoms, 128 k-points, spin-polarised, light settings): 7 s on 16 vCPUs (AMD EPYC).", "r²SCAN relaxation, 2 runs (6 atoms, 294 k-points, spin-polarised, 4 steps): 6 to 7 s each on 16 vCPUs (AMD EPYC).", "r²SCAN single point with band energies (6 atoms, 384 k-points, bands at 160 k-points): 22 s on 4 vCPUs (Intel Xeon).", "r²SCAN single point with density of states (6 atoms, 245 k-points, 1,960-point k-mesh for the density of states): 20 s on 4 vCPUs (Intel Xeon).", "r²SCAN+SOC single point with density of states (6 atoms, 245 k-points, 1,960-point k-mesh for the density of states): 24 s on 16 vCPUs (Intel Xeon).", "Together these used 29 vCPU-minutes."]}}